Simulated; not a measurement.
{"formula": "RbCeMnSe3", "space_group": "Cmcm", "property": "orbital make-up of the electronic states", "method": {"name": "r²SCAN+rVV10, with Löwdin's projections of the states", "program": "our DFT code", "known_error": "In our tests on 61 crystals, our DFT code and VASP agreed within 0.05 eV on a centre and 1 point on a share nine times in ten, but another choice of orbitals often changes a share by 10 to 60% of itself, and typically moves a centre by 0.1 eV, or by 0.3 for an early metal's d and 0.7 for a metal's p."}, "notes": ["Our DFT code projects the states on free atoms' orbitals, made orthogonal by Löwdin's method, and our own script averages over energy, so counts and shares are approximate.", "A shell's centre is the mean energy of the middle 80% of its filled states, over all its element's atoms, and its marks are the means around their 10% and 90% points. Its count includes its share of the bonds, so a formally empty shell has one too.", "Energies are from the valence-band top, and states are counted down to −12 eV, or −17 for Rb 4p, Ce 5d and Se 4p. A shell may have gaps between its marks, so its centre is a mean and needn't be a level. Weight in a distant band can pull a mark far out, and the centre too.", "The shares of the highest filled and the lowest empty state are means over any states that are degenerate with them. Those within 0.3 eV can differ, since a flatter band nearby can outweigh that state.", "The rest of the states lies in shells that aren't named, such as most elements' outer s, or in no orbital, as between the atoms. Most metals' empty p shells aren't projected on, so their neighbours' counts and shares take in part of that weight.", "The d shell of Ce is wide enough to take in part of the neighbours' states, so its weight in the filled states can be too high.", "These states are calculated without spin–orbit coupling, which would split Ce 4f, Rb 4p and Se 4p.", "The remaining notes are on the crystal's structure and ground state.", "r²SCAN leaves the 4f electron of trivalent Ce at the Fermi level, which can make an insulator a metal. A partly filled 4f shell has several states in r²SCAN, and a calculation can end in one that is up to 0.1 eV per atom above the lowest.", "r²SCAN+rVV10 can choose the wrong magnetic order, or give one to a crystal that really has none."], "caution": "The crystal's structure or ground state is in some doubt; see the notes after the results.", "structure": {"cell": {"a": 4.314, "b": 14.821, "c": 11.441}, "sites": [["Rb", "4c", 0, 0.2572, 0.25], ["Ce", "4a", 0, 0, 0], ["Mn", "4c", 0, 0.5375, 0.25], ["Se", "4c", 0, 0.9408, 0.25], ["Se", "8f", 0, 0.372, 0.567]], "relaxed_in": "r²SCAN+rVV10", "starting_structure": "a calculated one from the Alexandria database"}, "values": {"filled_shells": {"Rb 4p": {"electrons_per_atom": 6.0, "centre_eV": -11.6, "lower_mark_eV": -11.7, "upper_mark_eV": -11.5}, "Ce 5d": {"electrons_per_atom": 1.8, "centre_eV": null, "lower_mark_eV": null, "upper_mark_eV": -2.1}, "Ce 4f": {"electrons_per_atom": 1.2, "centre_eV": -0.23, "lower_mark_eV": -2.1, "upper_mark_eV": 0.0}, "Mn 3d": {"electrons_per_atom": 5.3, "centre_eV": -3.66, "lower_mark_eV": -4.5, "upper_mark_eV": -1.8}, "Se 4p": {"electrons_per_atom": 4.8, "centre_eV": -2.93, "lower_mark_eV": -4.5, "upper_mark_eV": -1.6}}, "shares_within_0.3_eV_of_the_valence_band_top_percent": {"Ce 4f": 98, "Mn 3d": 1}, "shares_within_0.3_eV_of_the_conduction_band_bottom_percent": {"Ce 4f": 67, "Mn 3d": 17, "Ce 5d": 10, "Se 4p": 2, "the rest": 4}, "shares_of_the_highest_filled_state_percent": {"Ce 4f": 99}, "shares_of_the_lowest_empty_state_percent": {"Mn 3d": 37, "Ce 5d": 28, "Ce 4f": 28, "Se 4p": 1, "the rest": 5}}, "ground_state": {"method": "r²SCAN+rVV10", "program": "our DFT code", "energy_above_hull_meV_per_atom": 15, "magnetic_order": "antiferromagnetic"}, "notes_on_the_results": {"notes": ["Part of Ce 5d lies far down, among the s bands, which pull its lower mark down to −11.9 eV, and can pull its centre too, which comes out at −4.00 eV, so neither is given as a value.", "The highest energy at which Rb 4p holds most of the states is −11.44 eV, and the next band begins 6.05 eV above that.", "The remaining notes are on the crystal's structure and ground state.", "Beside the open 4f shell of trivalent Ce, the gap in r²SCAN+rVV10 usually opens at the 4f levels, and one of this size was typically a third of HSE06's in our tests."]}, "run_times": {"this_property": ["Our DFT code, r²SCAN+rVV10 single point with density of states (24 atoms, 48 k-points, 280-point k-mesh for the density of states, spin-polarised): 9.0 min on 16 vCPUs (Intel Xeon)."]}}